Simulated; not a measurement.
{"material": "amorphous SiO₂/largely crystalline HfO₂ with an oxide layer of 75% Sc and 25% Ag", "family": "dipole layers between amorphous silica and largely crystalline hafnia", "design": {"dopant": "Sc", "codopant": "Ag", "share": 25}, "added_cations_1e14_per_cm2": {"Ag": 1.81, "Sc": 5.44}, "method": "Learned potentials made this structure. NEP89 quenched the two films, and PET-MAD relaxed them, and then, with every mass set to 25 u, melted the middle of the stack at 5000 K, held it at 3200 K for 4.5 ps, cooled it to 1400 K in 9 ps and then to 100 K, and relaxed it. r²SCAN at 500 eV (PAW, Γ point, dipole correction) then relaxed it for up to 12 steps, towards 0.12 eV/Å. Atoms tagged 0 stayed where the potentials put them, and those tagged 2 moved as one body. The undoped stacks' and crystalline oxides' values were calculated beforehand in the DFT code, with the same PAW files. A threshold shift is the vacuum step of a blank, which is the same stack with a layer of HfO₂, less this stack's.", "check_against_measurements": "This method missed its check: for six elements, differences between mean shifts were 0.32 V off, where 0.25 was allowed and predicting no change gives 0.44. That supports a large change's direction, and not its size. The other quantities are unchecked. No measured shift was compared for Ag. Measured with Sc alone, in other stacks: −0.05 V for a whole film of its oxide, with fixed charge taken out (Adachi et al., ECS Transactions 11(4), 157, 2007).", "limits": "There is no silicon channel, gate metal or fixed charge, and the layer was put at the interface by hand. The potentials have no explicit long-range electrostatics. PET-MAD's energies favour large dipoles more than r²SCAN's do, so it probably exaggerates differences between layers. The slab's free faces can set its gap. The melt's height is fixed by an assumed volume for each oxide, which the added thickness mostly repeats.", "note": "This is one small glass. Its step scatters from glass to glass by 0.6 to 1.2 V, depending on the layer, so only the mean of many is a prediction. A state's shares are as the DFT code divides it among the atoms, and another division would give other shares.", "zero_of_the_shifts": "The blank only adds HfO₂ to HfO₂, which should shift nothing, yet its vacuum step lies 0.26 ± 0.05 V from that of the stack with no layer, for an unknown cause. So the zero of these shifts is unsure by about that much, and those from the blank were mostly more negative than the measured ones.", "threshold_shift_of_all_cells_V": {"mean": -0.388, "standard_error": 0.074, "cells": 125, "mean_from_the_stack_with_no_layer": -0.122}, "r2SCAN": {"vacuum_step_hafnia_less_silica_eV": -2.033, "slab_gap_eV": 2.724, "highest_filled_state_shares": {"O": 0.85, "Si": 0.04, "Hf": 0.0, "Sc": 0.0, "Ag": 0.11}, "lowest_empty_state_shares": {"O": 0.39, "Si": 0.0, "Hf": 0.59, "Sc": 0.02, "Ag": 0.0}, "threshold_shift_V": 0.513, "largest_force_left_eV_per_angstrom": 0.194, "dopants": {"Ag": {"effective_coordination_number": 3.24, "oxygen_bond_angstrom": 2.345, "share_of_its_oxygens_on_Si": 0.62, "share_of_its_oxygens_on_Hf": 0.38}, "Sc": {"effective_coordination_number": 4.76, "oxygen_bond_angstrom": 2.062, "share_of_its_oxygens_on_Si": 0.4, "share_of_its_oxygens_on_Hf": 0.65}}, "Si_O_Si_bridges": 40, "oxygens_on_one_Si": 16, "O_O_bonds": 0}, "structure_from_the_learned_potentials": {"cell_angstrom": [10.5, 10.5, 29.0], "elements": "O Si O Si O O O Si O O Si Si O O Si Si O Si O Si O O O O O O Si O O Si Si O Si O O O O O O O O O Si O Si Si Si Si O O O O O O O O Si Si O O O O Si Si O O Si O O O O Si O O Hf O Hf O O O O O O O Hf Hf O Hf O O O O O O O O O O O Hf O Hf O O O Hf Hf O Hf O Hf O O O O Hf O O O O O Hf Hf Hf O Hf O Hf O O O O O Hf Hf O Hf Hf Hf O Hf O Hf O Sc O Sc O O Sc O O Ag Sc O O Sc O Ag O O Sc", "tags": "100110101110011100010110001110011100100000011001011110001000101100111110121121111111111222122111222222212111222122212121222111112221211222211122111111111111111111", "positions_angstrom": [[5.923, 3.351, 12.601], [8.084, 5.656, 6.783], [2.458, 1.23, 7.98], [0.902, 0.88, 12.54], [4.143, 6.265, 10.171], [4.621, 7.228, 5.688], [2.194, 3.02, 10.054], [8.967, 0.831, 7.368], [3.571, 6.918, 12.849], [6.744, 8.927, 11.143], [2.728, 3.029, 11.56], [7.81, 8.662, 6.985], [7.625, 8.585, 8.618], [8.258, 7.001, 10.559], [3.154, 6.157, 11.471], [7.935, 8.525, 10.185], [8.011, 5.58, 8.412], [2.859, 3.557, 5.95], [8.404, 7.239, 6.456], [7.626, 5.872, 14.624], [5.014, 1.647, 7.426], [5.364, 1.112, 14.97], [8.796, 3.188, 12.757], [6.356, 9.006, 6.353], [0.539, 3.223, 8.148], [4.599, 8.04, 8.152], [5.646, 2.238, 11.444], [9.201, 4.699, 10.718], [6.728, 9.361, 13.726], [5.016, 5.669, 6.102], [3.93, 6.607, 8.578], [9.244, 9.375, 10.617], [1.242, 7.362, 9.426], [2.964, 4.599, 11.895], [9.648, 1.973, 6.419], [4.716, 5.544, 7.68], [0.66, 0.566, 10.95], [10.43, 6.488, 9.136], [6.643, 5.344, 6.018], [5.637, 10.237, 8.942], [2.336, 6.854, 8.336], [2.965, 3.714, 7.562], [6.07, 1.26, 8.573], [8.025, 5.702, 13.028], [6.105, 9.854, 12.272], [10.417, 3.417, 6.629], [4.815, 8.59, 6.622], [1.806, 9.032, 18.684], [9.85, 0.458, 8.662], [8.968, 6.49, 15.376], [10.096, 1.076, 13.495], [1.664, 10.124, 13.157], [1.815, 7.024, 10.954], [3.967, 4.629, 5.356], [7.546, 1.38, 7.926], [0.984, 8.976, 9.228], [9.272, 2.356, 14.071], [3.644, 0.997, 6.838], [3.87, 9.921, 6.407], [9.304, 4.615, 6.399], [4.025, 2.069, 11.55], [1.226, 3.705, 5.647], [8.993, 5.9, 9.661], [9.151, 4.724, 12.344], [8.76, 9.914, 6.58], [3.258, 1.998, 5.591], [10.459, 10.107, 9.858], [4.578, 9.365, 12.418], [6.032, 2.348, 9.867], [7.457, 4.36, 15.189], [5.514, 9.493, 16.483], [2.073, 2.758, 8.514], [6.236, 6.676, 14.773], [3.274, 9.02, 21.823], [6.19, 2.962, 14.543], [9.969, 5.02, 17.686], [1.522, 7.906, 22.108], [1.272, 10.424, 19.396], [6.386, 0.909, 12.03], [6.742, 4.671, 17.968], [8.449, 7.643, 20.038], [8.517, 2.464, 19.967], [3.402, 9.578, 18.777], [1.706, 4.848, 16.087], [3.158, 1.121, 19.424], [3.33, 5.858, 19.508], [6.321, 9.785, 18.994], [10.272, 10.493, 23.211], [8.521, 4.091, 23.637], [5.02, 4.09, 23.644], [1.521, 7.814, 19.754], [8.524, 1.285, 23.586], [1.524, 9.345, 23.635], [1.356, 5.241, 19.49], [5.014, 2.04, 19.83], [4.946, 3.63, 15.967], [10.271, 9.021, 21.822], [8.521, 9.343, 23.637], [5.022, 6.534, 23.587], [3.273, 5.24, 23.213], [10.269, 1.244, 21.626], [3.274, 10.49, 23.214], [1.519, 6.535, 23.58], [10.219, 2.452, 17.932], [1.518, 1.286, 23.583], [10.295, 1.302, 19.52], [10.147, 6.31, 19.403], [3.696, 1.494, 17.55], [6.772, 10.491, 23.213], [3.274, 3.771, 21.822], [8.52, 2.655, 22.111], [8.772, 10.497, 19.267], [6.768, 3.772, 21.824], [3.274, 1.244, 21.631], [5.022, 9.342, 23.64], [8.501, 3.71, 18.204], [6.767, 6.494, 21.631], [1.344, 9.028, 17.156], [6.77, 9.022, 21.821], [1.618, 2.373, 19.904], [10.272, 6.493, 21.627], [8.521, 7.906, 22.111], [6.77, 5.24, 23.215], [8.149, 8.794, 18.343], [5.025, 7.474, 20.006], [5.096, 3.411, 17.943], [8.531, 5.066, 19.758], [4.983, 8.369, 18.128], [1.525, 4.093, 23.637], [3.273, 6.494, 21.629], [5.025, 1.285, 23.589], [3.652, 6.91, 17.835], [8.523, 6.532, 23.581], [0.156, 5.284, 14.981], [6.697, 6.046, 19.573], [10.273, 3.769, 21.822], [5.022, 7.904, 22.112], [1.524, 2.655, 22.11], [10.273, 5.241, 23.21], [9.804, 7.656, 17.942], [6.914, 1.072, 19.524], [3.504, 8.83, 14.948], [5.021, 2.654, 22.114], [6.77, 1.246, 21.629], [5.044, 8.012, 13.962], [7.907, 1.712, 14.758], [3.99, 0.129, 15.925], [8.554, 9.459, 16.428], [10.057, 3.329, 15.076], [10.231, 8.269, 16.109], [0.861, 7.341, 14.734], [6.743, 7.345, 17.981], [3.947, 9.798, 10.194], [7.056, 10.408, 15.372], [5.076, 4.853, 19.789], [6.927, 2.135, 17.849], [1.27, 3.964, 17.815], [1.676, 2.324, 12.563], [3.826, 5.664, 15.838], [3.258, 4.134, 18.296], [0.078, 5.142, 12.999], [2.146, 8.311, 13.6]]}, "structure_after_r2SCAN": {"cell_angstrom": [10.5, 10.5, 29.0], "elements": "O Si O Si O O O Si O O Si Si O O Si Si O Si O Si O O O O O O Si O O Si Si O Si O O O O O O O O O Si O Si Si Si Si O O O O O O O O Si Si O O O O Si Si O O Si O O O O Si O O Hf O Hf O O O O O O O Hf Hf O Hf O O O O O O O O O O O Hf O Hf O O O Hf Hf O Hf O Hf O O O O Hf O O O O O Hf Hf Hf O Hf O Hf O O O O O Hf Hf O Hf Hf Hf O Hf O Hf O Sc O Sc O O Sc O O Ag Sc O O Sc O Ag O O Sc", "tags": "100110101110011100010110001110011100100000011001011110001000101100111110121121111111111222122111222222212111222122212121222111112221211222211122111111111111111111", "positions_angstrom": [[5.923, 3.315, 12.441], [8.084, 5.656, 6.783], [2.458, 1.23, 7.98], [1.028, 0.796, 12.628], [4.155, 6.213, 10.144], [4.621, 7.228, 5.688], [2.108, 2.97, 10.065], [8.967, 0.831, 7.368], [3.62, 6.828, 12.793], [6.624, 8.793, 11.048], [2.693, 2.988, 11.545], [7.81, 8.662, 6.985], [7.625, 8.585, 8.618], [8.32, 6.974, 10.589], [3.174, 6.098, 11.43], [7.912, 8.478, 10.18], [8.011, 5.58, 8.412], [2.859, 3.557, 5.95], [8.404, 7.239, 6.456], [7.579, 5.669, 14.385], [5.014, 1.647, 7.426], [5.193, 1.07, 14.544], [8.898, 2.832, 12.4], [6.356, 9.006, 6.353], [0.539, 3.223, 8.148], [4.599, 8.04, 8.152], [5.595, 2.181, 11.337], [9.154, 4.541, 10.503], [6.728, 9.307, 13.552], [5.016, 5.669, 6.102], [3.93, 6.607, 8.578], [9.187, 9.393, 10.62], [1.24, 7.362, 9.415], [2.953, 4.552, 11.86], [9.648, 1.973, 6.419], [4.716, 5.544, 7.68], [0.792, 0.303, 11.078], [10.43, 6.488, 9.136], [6.643, 5.344, 6.018], [5.637, 10.237, 8.942], [2.336, 6.854, 8.336], [2.965, 3.714, 7.562], [6.07, 1.26, 8.573], [7.96, 5.238, 12.856], [6.014, 9.777, 12.148], [10.417, 3.417, 6.629], [4.815, 8.59, 6.622], [1.546, 8.832, 18.159], [9.85, 0.458, 8.662], [8.874, 6.455, 14.966], [10.139, 0.835, 13.478], [1.988, 10.303, 13.474], [1.845, 7.03, 10.95], [3.967, 4.629, 5.356], [7.546, 1.38, 7.926], [0.984, 8.976, 9.228], [9.242, 2.146, 13.829], [3.644, 0.997, 6.838], [3.87, 9.921, 6.407], [9.304, 4.615, 6.399], [3.978, 2.016, 11.503], [1.226, 3.705, 5.647], [8.998, 5.878, 9.636], [9.15, 4.411, 12.104], [8.76, 9.914, 6.58], [3.258, 1.998, 5.591], [10.441, 10.084, 9.873], [4.481, 9.343, 12.422], [5.985, 2.39, 9.792], [7.491, 4.219, 15.211], [5.278, 9.321, 15.874], [2.073, 2.758, 8.514], [6.164, 6.409, 14.433], [3.012, 8.748, 21.217], [6.097, 2.859, 14.341], [9.867, 4.883, 16.942], [1.26, 7.633, 21.503], [0.978, 10.217, 18.832], [6.317, 0.82, 11.848], [6.439, 4.384, 17.515], [8.173, 7.35, 19.456], [8.223, 2.234, 19.356], [3.145, 9.337, 18.305], [1.676, 4.616, 15.626], [2.859, 0.886, 18.8], [3.087, 5.622, 18.939], [6.065, 9.574, 18.371], [10.01, 10.22, 22.606], [8.259, 3.818, 23.032], [4.758, 3.817, 23.039], [1.264, 7.588, 19.194], [8.262, 1.012, 22.981], [1.262, 9.072, 23.029], [1.11, 5.001, 18.905], [4.756, 1.772, 19.203], [4.726, 3.565, 15.539], [10.009, 8.748, 21.216], [8.258, 9.07, 23.032], [4.759, 6.261, 22.982], [3.011, 4.968, 22.608], [10.007, 0.971, 21.021], [3.012, 10.217, 22.608], [1.257, 6.262, 22.974], [9.926, 2.267, 17.342], [1.256, 1.013, 22.978], [9.978, 1.119, 18.931], [9.932, 6.089, 18.778], [3.29, 1.213, 16.902], [6.51, 10.218, 22.608], [3.012, 3.498, 21.217], [8.258, 2.382, 21.506], [8.501, 10.256, 18.744], [6.506, 3.499, 21.218], [3.012, 0.971, 21.026], [4.76, 9.069, 23.035], [8.295, 3.606, 17.23], [6.504, 6.222, 21.026], [1.127, 8.857, 16.626], [6.507, 8.75, 21.216], [1.321, 2.145, 19.304], [10.009, 6.22, 21.021], [8.258, 7.633, 21.505], [6.508, 4.967, 22.61], [7.889, 8.557, 17.823], [4.78, 7.252, 19.405], [4.832, 3.196, 17.491], [8.354, 4.835, 18.943], [4.694, 8.168, 17.513], [1.262, 3.82, 23.031], [3.011, 6.221, 21.024], [4.763, 1.012, 22.984], [3.424, 6.649, 17.276], [8.261, 6.259, 22.976], [0.114, 5.203, 14.666], [6.469, 5.811, 18.975], [10.011, 3.496, 21.216], [4.76, 7.631, 21.507], [1.261, 2.382, 21.504], [10.011, 4.968, 22.605], [9.591, 7.498, 17.407], [6.682, 0.872, 18.89], [3.317, 8.479, 14.84], [4.759, 2.381, 21.508], [6.508, 0.973, 21.024], [5.087, 7.978, 13.965], [7.835, 1.624, 14.489], [3.61, 0.033, 15.164], [8.367, 9.354, 16.011], [9.949, 3.215, 14.784], [10.019, 8.201, 15.594], [0.748, 7.235, 14.281], [6.47, 7.125, 17.39], [3.856, 9.827, 10.069], [6.861, 10.428, 15.183], [4.818, 4.626, 19.28], [6.651, 1.833, 17.117], [1.08, 3.672, 17.273], [1.655, 2.298, 12.574], [3.648, 5.577, 15.099], [3.004, 3.823, 17.854], [0.057, 4.914, 12.706], [2.154, 8.229, 13.341]]}, "run_times": ["melt and quench of 2 cells with the learned potential PET-MAD, 64 runs (162 atoms): 1,986 to 4,595 s each on 4 vCPUs (AMD EPYC, Intel Xeon).", "r²SCAN relaxation, 125 runs (162 atoms): 136 to 668 s each on 16 vCPUs (AMD EPYC, Intel Xeon).", "HSE06 single point, 4 runs (162 atoms): 524 to 683 s each on 16 vCPUs (AMD EPYC)."]}